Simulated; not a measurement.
{"formula": "Sc6C2AsSe3", "space_group": "C2/m", "property": "Bader charges", "method": {"name": "r²SCAN, with Bader's analysis of the density", "program": "our DFT code", "known_error": "In our tests on over 100 crystals, our DFT code's and VASP's mean charges of an element differed by 0.01 e in the median, and by about 0.3 e at most, in perchlorates, where our DFT code's match a calculation with all the electrons."}, "notes": ["Sites are numbered by element in the order of the structure's list, and are given only where an element's atoms differ by 0.05 e or more.", "A Bader charge is not an oxidation state: in a salt it's usually smaller, and in an alloy it also counts how the atoms share the space.", "Our own script averages the atoms' charges, and gives any maximum of the density on a bond between two like atoms of a non-metal or metalloid to those atoms.", "Electrons between the atoms, as in an electride, count as an atom's unless the density has a maximum there."], "structure": {"cell": {"a": 16.221, "b": 3.622, "c": 7.508, "beta": 104.86}, "sites": [["Sc", "4i", 0.1711, 0, 0.1296], ["Sc", "4i", 0.1809, 0, 0.5585], ["Sc", "4i", 0.4761, 0, 0.7403], ["C", "4i", 0.3291, 0, 0.6602], ["As", "2a", 0, 0, 0], ["Se", "2c", 0, 0, 0.5], ["Se", "4i", 0.338, 0, 0.1676]], "relaxed_in": "r²SCAN", "starting_structure": "a calculated one from the Alexandria database"}, "values": {"mean_charges_e": {"Sc": 1.71, "C": -2.24, "As": -1.7, "Se": -1.36}, "charges_of_unlike_sites_e": {"Sc1": 1.73, "Sc2": 1.73, "Sc3": 1.68}, "mean_basin_volumes_Å3": {"Sc": 10.5, "C": 19.8, "As": 27.2, "Se": 27.8}}, "ground_state": {"method": "r²SCAN", "program": "our DFT code", "energy_above_hull_meV_per_atom": 22, "magnetic_order": "none"}, "run_times": {"this_property": ["Our DFT code, r²SCAN single point with Bader charges (12 atoms, 450 k-points): 18 s on 16 vCPUs (AMD EPYC)."]}}